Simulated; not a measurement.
{"formula": "YAu4In3", "space_group": "R-3m", "property": "optical response and colour of a metal", "method": {"name": "r²SCAN", "program": "dft", "known_error": "In our tests on 21 metals, its reflectance near 633 nm missed the measured one by 4 percentage points in the median, but by 19 to 28 in copper, TiN and AuAl₂, and in an earlier test by 38 in VN."}, "notes": ["The spectrum is that of independent particles, without local fields or spin–orbit coupling. The free electrons' damping isn't calculated, but taken as 0.1 eV. The transitions between bands are smeared by 0.1 eV, and their lifetimes, which would smooth peaks and dips, are left out.", "A reflectance is a flat surface's at normal incidence, and the colour is that of its mirror reflection in daylight. They and ε are means over polarisations. The film is free-standing and has that mean ε, and the sunlight is AM1.5G. The sphere is far smaller than the wavelength, and a value for a range is a mean over photon energy. The dip is the lowest clear local minimum from 390 to 750 nm, and its place is only rough.", "r²SCAN puts the filled d bands of Au too high, so any transitions from them begin too low, in a true metal by some tenths of an eV.", "The lowest plasmon is taken as the first energy at which ε₁ rises through zero with an ε₂ under 2, or under 5 if that zero is sharp. The strongest peak of energy loss can lie far higher. Over 8 eV ε₁ often grazes zero, so the plasmon can be many eV wide, and another zero could have counted. Its energy hasn't been tested against measurement."], "values": {"unscreened_plasma_energy_of_free_electrons_eV": 5.69, "least_unscreened_plasma_energy_over_polarisations_eV": 5.08, "polarisation_of_plasmon_and_onset": "across c", "lowest_plasmon_eV": 11.68, "interband_onset_eV": null, "reflectance_percent": {"450 nm": 68, "550 nm": 67, "633 nm": 67, "650 nm": 67}, "permittivity_at_633_nm": {"ε1": -12, "ε2": 23}, "dip_in_reflectance": {"wavelength_nm": 510, "reflectance_percent": 66}, "interband_ε2": {"0.5 eV": 77, "0.75 eV": 77, "1 eV": 54, "1.25 eV": 41, "1.5 eV": 32, "2 eV": 22, "3 eV": 12, "5 eV": 4.3}, "plasmonic_quality_−ε1/ε2_at_633_nm": 0.52, "colour_CIELAB": {"L*": 85, "a*": 1, "b*": -1, "C*": 1}, "sunlight_absorbed_by_an_opaque_piece_percent": 28, "daylight_through_a_10_nm_film_percent": 19, "width_of_hyperbolic_range_eV": 0.0, "absorption_of_a_small_sphere_in_water_um2_per_um3": {"400 to 700 nm": 12, "700 to 1350 nm": 3.2}, "mean_interband_ε2_from_800_to_2500_nm": 56}, "structure": {"cell": {"a": 4.646, "c": 27.131}, "sites": [["Y", "3a", 0, 0, 0], ["Au", "6c", 0, 0, 0.1225], ["Au", "6c", 0, 0, 0.386], ["In", "3b", 0, 0, 0.5], ["In", "6c", 0, 0, 0.2516]], "relaxed_in": "r²SCAN", "starting_structure": "a calculated one from the Alexandria database"}, "ground_state": {"method": "r²SCAN", "program": "dft", "energy_above_hull_meV_per_atom": 91, "magnetic_order": "none"}, "notes_on_the_results": {"notes": ["The free electrons' plasma energy is 5.69 eV (6.0 across c and 5.1 along c). The plasmon is given for light polarised across c, where the crystal conducts best. With the transitions between bands, the lowest plasmon lies at 11.68 eV, where that polarisation's ε₁ rises through zero and ε₂, with the free electrons' part, is 1.1.", "For light polarised across c, the ε₂ of the transitions between bands is already over 1 at 0.3 eV, the lowest energy that is looked at, so no onset is given. A clear window, in which it stays under 1 just above the plasmon, is looked for only where the plasmon lies under 5 eV.", "At 633 nm, depending on the polarisation, it reflects 69% across c and 62% along c, a contrast of 7 points.", "The absorption of a small sphere of it in water has no strong, clear peak between 0.5 and 5 eV, but rises to 118 μm² per μm³ by 5 eV. The sphere's plasmon needs ε₁ near −3.5 and a small ε₂."]}, "run_times": {"this_property": ["r²SCAN single point with independent-particle optics (8 atoms, 432 k-points, 119 bands, k·p interpolation between the k-points): 2.3 min on 4 vCPUs (Intel Xeon)."]}}